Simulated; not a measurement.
{"formula": "SiO2", "space_group": "C222_1", "property": "refractive index and optical absorption", "method": {"name": "r²SCAN by independent particles, moved to HSE06's gap, without excitons, local fields, phonons or spin–orbit coupling", "program": "dft", "known_error": "In our tests on 54 crystals with direct gaps over 1.2 eV, it missed the refractive index measured below the gap by 3% on average, while Abbe numbers were about a quarter too high, and absorption near the edge was often only half the measured."}, "notes": ["The onsets share the error of HSE06's gap. In our tests on 19 crystals other than halides to which it gave over 6 eV, HSE06 missed the measured gap, mostly an edge of absorption, by 0.65 eV on average, and was usually too narrow.", "The remaining notes are on the crystal's structure and ground state.", "The gap in r²SCAN is typically 20 to 30% too narrow, by our tests."], "caution": "The crystal's structure or ground state is in some doubt; see the notes after the results.", "structure": {"cell": {"a": 4.931, "b": 8.818, "c": 8.207}, "sites": [["Si", "8c", 0.0909, 0.1638, 0.0629], ["O", "4a", 0.1917, 0, 0], ["O", "4b", 0, 0.1541, 0.25], ["O", "8c", 0.1607, 0.2181, 0.5487]], "relaxed_in": "r²SCAN", "starting_structure": "a calculated one from the Materials Project"}, "values": {"refractive_index_at_long_wavelengths": 1.45, "electronic_permittivity": 2.11, "refractive_index_at_589_nm": 1.46, "birefringence_at_long_wavelengths": 0.004, "birefringence_at_589_nm": 0.004, "abbe_number": 90, "onset_of_direct_absorption_at_1_per_μm_eV": 9.2, "onset_above_band_gap_eV": 1.71, "onset_of_direct_absorption_at_10_per_μm_eV": 9.56, "direct_absorption_at_589_nm_per_μm": 0, "efficiency_of_an_ideal_solar_cell_0.5_μm_thick_by_direct_absorption_percent": 0.0}, "measured": ["Measured on SiO2 (amorphous): electronic permittivity 2.25.", "Measured on SiO2 (tridymite): refractive index 1.47 (average).", "Measured on SiO2 (quartz, P3121): refractive index 1.5418 (at 656.3 nm, 293 K).", "Measured on SiO2 (quartz, P3121): refractive index 1.553 (at 589.3 nm, 293 K).", "Measured: size of the birefringence 0.004 (α-tridymite, at 589 nm)."], "ground_state": {"method": "r²SCAN", "program": "dft", "energy_above_hull_meV_per_atom": 9, "magnetic_order": "none"}, "notes_on_the_results": {"notes": ["Every transition is moved up by 1.16 eV, which makes the least direct gap 7.49 eV, as in HSE06. That is also its band gap.", "The transition across r²SCAN's least direct gap, at Γ, is forbidden or nearly so: its Kane energy 2|p|²/m is under 0.01 eV. The first transition at that point whose mean Kane energy is 1 eV or more lies 1.77 eV higher.", "Direct absorption that is under 1 per μm, but can still matter in a thick piece, begins at the least direct gap of 7.49 eV.", "The polarisations' onsets lie close together: their spread, from where one reaches 1 per μm to where all do, is 0.05 eV.", "Up to 14 eV, the mean ε₂, smoothed, has a peak of 2.8 at 12.2 eV.", "The remaining notes are on the crystal's structure and ground state.", "The crystal's relaxation moved far from the starting structure.", "The crystal lies 9 meV per atom above another structure of this formula, a measured one (COD 9005017) in space group P3_221."]}, "run_times": {"this_property": ["HSE06 single point (12 atoms, 32 k-points): 13 s on 16 vCPUs (AMD EPYC).", "r²SCAN single point with independent-particle optics, 2 runs (12 atoms, 108 k-points): 11 s (1 k-point for the optics, 26 empty bands) and 79 s (41 empty bands) on 4 vCPUs (AMD EPYC).", "Together these used 9.5 vCPU-minutes."]}}